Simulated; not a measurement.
{"formula": "Cs2Rb2CdAs2", "space_group": "R-3m", "property": "orbital make-up of the electronic states", "method": {"name": "r²SCAN+rVV10, with Löwdin's projections of the states", "program": "our DFT code", "known_error": "In our tests on 61 crystals, our DFT code and VASP agreed within 0.05 eV on a centre and 1 point on a share nine times in ten, but another choice of orbitals often changes a share by 10 to 60% of itself, and typically moves a centre by 0.1 eV, or by 0.3 for an early metal's d and 0.7 for a metal's p."}, "notes": ["Our DFT code projects the states on free atoms' orbitals, made orthogonal by Löwdin's method, and our own script averages over energy, so counts and shares are approximate.", "A shell's centre is the mean energy of the middle 80% of its filled states, over all its element's atoms, and its marks are the means around their 10% and 90% points. Its count includes its share of the bonds, so a formally empty shell has one too.", "In our tests against measurement (in arXiv:1505.05245 and arXiv:2007.11150), r²SCAN put the d states of Zn and Cd 1.6 to 3.2 eV too high.", "Energies are from the valence-band top, and states are counted down to −17 eV. A shell may have gaps between its marks, so its centre is a mean and needn't be a level. Weight in a distant band can pull a mark far out, and the centre too.", "The shares of the highest filled and the lowest empty state are means over any states that are degenerate with them. Those within 0.3 eV can differ, since a flatter band nearby can outweigh that state.", "The empty d shell of Cs isn't projected on, so the other atoms' shares take in part of that weight.", "These states are calculated without spin–orbit coupling, which would split Cs 5p and Rb 4p."], "caution": "Some of these results are doubtful; see the notes after them.", "structure": {"cell": {"a": 6.061, "c": 29.439}, "sites": [["Cs", "6c", 0, 0, 0.2067], ["Rb", "6c", 0, 0, 0.3841], ["Cd", "3a", 0, 0, 0], ["As", "6c", 0, 0, 0.0841]], "relaxed_in": "r²SCAN+rVV10", "starting_structure": "a calculated one from the Open Quantum Materials Database"}, "values": {"filled_shells": {"Cs 5p": {"electrons_per_atom": 6.0, "centre_eV": -9.41, "lower_mark_eV": -9.8, "upper_mark_eV": -9.1}, "Rb 4p": {"electrons_per_atom": 6.0, "centre_eV": -12.14, "lower_mark_eV": -12.3, "upper_mark_eV": -12.1}, "Cd 4d": {"electrons_per_atom": 9.9, "centre_eV": -8.52, "lower_mark_eV": -9.2, "upper_mark_eV": -8.1}, "As 4s": {"electrons_per_atom": 1.8, "centre_eV": -9.2, "lower_mark_eV": -10.4, "upper_mark_eV": -6.9}, "As 4p": {"electrons_per_atom": 4.7, "centre_eV": -0.81, "lower_mark_eV": -2.5, "upper_mark_eV": -0.2}}, "shares_within_0.3_eV_of_the_valence_band_top_percent": {"As 4p": 90, "Cd 4d": 1, "the rest": 9}, "shares_within_0.3_eV_of_the_conduction_band_bottom_percent": {"As 4s": 15, "As 4p": 12, "Cd 4d": 1, "the rest": 72}, "shares_of_the_highest_filled_state_percent": {"As 4p": 94, "Cd 4d": 1, "the rest": 5}, "shares_of_the_lowest_empty_state_percent": {"As 4s": 16, "As 4p": 6, "Cd 4d": 1, "the rest": 76}}, "ground_state": {"method": "r²SCAN+rVV10", "program": "our DFT code", "energy_above_hull_meV_per_atom": 0, "magnetic_order": "none"}, "notes_on_the_results": {"notes": ["The highest energy at which Cs 5p holds most of the states is −9.19 eV, with no empty range between that and the next filled states. The highest energy at which Rb 4p holds most of the states is −12.04 eV, and the next band begins 1.60 eV above that.", "The rest of the states lies in shells that aren't named, such as most elements' outer s, or in no orbital, as between the atoms. At the conduction-band bottom it is so large that the named shells are a poor description. Most metals' empty p shells aren't projected on, so their neighbours' counts and shares take in part of that weight.", "The remaining notes are on the crystal's structure and ground state.", "At its size, the gap in r²SCAN+rVV10 is typically 20 to 40% too narrow, by our tests, and can be under half the real one."]}, "run_times": {"this_property": ["Our DFT code, r²SCAN+rVV10 single point with density of states (7 atoms, 6×6×6 k-mesh, 11×11×11 k-mesh for the density of states): 18 s on 16 vCPUs (AMD EPYC)."]}}